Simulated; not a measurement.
{"step": "SiN(CH3)2* → N(CH3)2* + Si*", "face": "CoSi(100)", "about": "Part of a network of reactions for the thermal atomic layer deposition of CoSi on itself. The slab was cut from the crystal at rev-vdW-DF2's lattice (a = 4.419 Å), and is 7.5 Å thick, with its lowest 50% of atoms held and Co and Si outermost. In rev-vdW-DF2 it had the lowest surface energy, by only 1 to 3%, of 29 endings of 6 low-index faces that aren't polar, each in its smallest cell, at chemical potentials midway between those of the film's equilibria with its two neighbouring solids. In rev-vdW-DF2's tests of this slab with Cl, CO and an adatom, a finer k-mesh than the energies' moved an energy of adsorption by up to 0.008 eV (0.5%), a wider cell (where the site was the same) by 0.005 eV (0.3%), and more held layers by 0.01 eV (0.7%), where the percentages are of those energies' mean size. The clean slab has no moment in rev-vdW-DF2, but r²SCAN+rVV10 has a magnetic state that is 20 meV an atom lower, which isn't used.", "method": "Plane-wave PAW DFT in our DFT code. rev-vdW-DF2 made the structures and vibrations, from starts that learned potentials proposed, and r²SCAN+rVV10, optB88-vdW and RPBE are single points on those structures. optB88-vdW is close kin to rev-vdW-DF2, so their agreement shows little, and RPBE has no dispersion, so it binds large fragments too weakly. A star marks what is adsorbed. Each fragment is alone in its cell on a clean face, where a film that grows is crowded and rough. Energies are electronic, with no zero-point energy unless they say so. The slab is Co48Si48, with its lowest 48 atoms held, in a cell of 1.17 nm² by 25 Å, with a dipole correction. Its k-mesh is 2×2 shifted for structures and 3×3 for energies, which are extrapolated from a Gaussian smearing of 0.2 eV. Each energy had a search for lower electronic states. rev-vdW-DF2's also tested for a magnet, and the other methods have spin only where it found one. Wavenumbers are with the slab held still, so by the reduced mass the stretch of a bond to one of its atoms is too low, by up to about half where that atom is much the lighter. Reactants and products are each at their lowest found, and apart, from runs that aren't among those timed here. Atoms count as bonded within 1.22 times the sum of their covalent radii plus 0.1 Å, and hollows of different stacking aren't told apart.", "search": "The learned potential PET-MAD began 18 scans and 40 guesses with the bonds half made, and refined the lowest, which it also tried at 24 other places. Another learned potential climbed from 32 copies of the lowest tops. DFT tried 2 of the lowest paths, and a lower one may exist. Moves between sites and conformers are taken to be faster than the step. One calculator jumped between all these structures, which is the likely cause of any warning on its trajectory's energy.", "known_errors": ["Against 15 barriers of small molecules on Ru, Rh, Ir and NiAl, derived from measurements (three are those of functionals that match molecular beams, one of them RPBE), the mean absolute error was 0.41 eV (46% of the mean size) in rev-vdW-DF2, 0.50 (55%) in r²SCAN+rVV10, 0.35 (39%) in optB88-vdW and 0.16 (18%) in RPBE. On average rev-vdW-DF2 put the 7 from the gas 0.56 eV (77%) too low, the 5 splittings on the surface 0.29 eV (31%) too low and the 3 recombinations 0.28 eV (22%) too high. In rev-vdW-DF2, 29 differences between them of over 0.2 eV (0.87 on average) were 58% off, and 86% had the right sign. So rev-vdW-DF2 missed our pass mark (0.2 eV and 25%, with differences under 50% off and 85% right in sign). RPBE met it. Trends between faces are barely tested. No measured case had a halogen, a precursor or a large ligand, or was on Mo or a silicide.", "A random 162 steps were searched again on PET-MAD alone, about three times as hard and from another seed. In rev-vdW-DF2 its top was over 0.1 eV lower (about 14% of a typical barrier) in 24, and that much higher in 11. Only 10 of the lower ones were converged saddles that lead to the products, and those were at most 0.5 eV lower.", "As a test of the program alone, VASP made r²SCAN+rVV10 single points on the same structures for 1099 steps of smaller fragments without spin. Its barriers differed from our DFT code's by a mean 0.004 eV (0.6% of their mean size), and by at most 0.03."], "outcome": "In DFT a rough band between a minimum of the reactants and one of the products showed no saddle above both, so the top is the highest minimum on it.", "top_above_the_reactants_eV": {"rev-vdW-DF2": 0.32, "r²SCAN+rVV10": 0.29, "optB88-vdW": 0.29, "RPBE": 0.28, "range": "0.04 eV, 14% of their mean size (0.03 eV without RPBE)"}, "reaction_energy_eV": {"rev-vdW-DF2": -0.2, "r²SCAN+rVV10": -0.23, "optB88-vdW": -0.2, "RPBE": -0.22, "range": "0.03 eV, 14% of their mean size (0.03 eV without RPBE)", "signs": "agree"}, "rates": {"about": "By transition-state theory, at kT/h over the highest in free energy of the top and the two sides, with no tunnelling, diffusion or count of equivalent paths. Where two fragments meet, a constant is per site, and is to be multiplied by both coverages. The adsorbate's atoms vibrate harmonically on a rigid slab, with imaginary modes and those under 50 cm⁻¹ raised to that, which understates the entropy of what is loosely bound.", "°C": [200, 300, 400], "forward": {"rev-vdW-DF2_zero_point_change_to_the_top_eV": -0.05, "rev-vdW-DF2_prefactor_over_the_top_at_300_°C_per_s": "1.3e+14", "log10_rate_constant_per_s": {"rev-vdW-DF2": [11.2, 11.8, 12.2], "r²SCAN+rVV10": [11.4, 12.0, 12.4], "optB88-vdW": [11.5, 12.0, 12.4], "RPBE": [11.6, 12.1, 12.5], "range": [0.4, 0.3, 0.3], "range_without_RPBE": [0.3, 0.2, 0.2]}}, "backward": {"rev-vdW-DF2_zero_point_change_to_the_top_eV": -0.05, "rev-vdW-DF2_prefactor_over_the_top_at_300_°C_per_s": "8.6e+13", "log10_rate_constant_per_s": {"rev-vdW-DF2": [8.7, 9.7, 10.5], "r²SCAN+rVV10": [8.7, 9.7, 10.4], "optB88-vdW": [9.0, 10.0, 10.7], "RPBE": [9.0, 9.9, 10.6], "range": [0.3, 0.3, 0.3], "range_without_RPBE": [0.3, 0.3, 0.3]}}}, "in_rev-vdW-DF2": {"apart": {"SiN(CH3)2*": "N to 1 Co; Si to 2 Co and 2 Si", "N(CH3)2*": "N to 1 Co and 1 Si", "Si*": "Si to 3 Co and 2 Si"}, "along_the_path": {"before": {"eV_against_the_top_on_the_structures_mesh": -0.28, "parting_N5–Si10_Å": 2.06, "bonded": "N to 1 Si; Si to 2 Co and 2 Si"}, "top": {"eV_against_the_top_on_the_structures_mesh": 0.0, "parting_N5–Si10_Å": 3.33, "bonded": "N to 1 Si; Si to 2 Co and 2 Si"}, "after": {"eV_against_the_top_on_the_structures_mesh": 0.0, "parting_N5–Si10_Å": 3.33, "bonded": "N to 1 Si; Si to 2 Co and 2 Si"}}, "at_the_top": {"bonds_to_the_slab_Å": {"N5–Si(s)": [1.75], "Si10–Si(s)": [2.4, 2.46], "Si10–Co(s)": [2.41, 2.51]}, "own_bonds_Å": {"C1–N5": 1.45, "N5–C6": 1.45}, "bader_charge_e": -0.53, "bader_charges_e": {"C1": 0.34, "N5": -1.4, "C6": 0.35, "Si10": 0.17}, "work_function_eV": {"clean": 4.79, "with_it": 4.48}, "d_band_centre_of_the_bonded_atoms_when_clean_eV": -1.2, "largest_move_of_a_slab_atom_Å": 0.25, "wavenumbers_cm-1": "66 74 80 106 145 199 232 261 284 293 339 524 935 1030 1059 1105 1168 1231 1349 1387 1407 1417 1434 1450 2669 2871 2881 2915 2925 3002", "structure_Å": "C1 0.00 0.00 2.47; H2 0.40 0.22 3.48; H3 -1.10 -0.09 2.55; H4 0.24 0.92 1.87; N5 0.64 -1.17 1.91; C6 0.58 -2.34 2.77; H7 -0.46 -2.67 2.96; H8 1.13 -3.18 2.31; H9 1.06 -2.12 3.75; Si10 3.74 -0.13 1.27; Si(s) 1.02 -1.18 0.20; Co(s) 2.46 0.32 -0.85; Si(s) 4.70 -0.62 -0.87; Si(s) 4.06 2.00 0.08; Co(s) 3.23 -2.10 -0.03"}}, "notes": ["Another path has a saddle in rev-vdW-DF2, at +0.30 eV from this top."], "run_times": ["a search for a fragment's poses with the learned potential PET-MAD (106 atoms): 865 s on 16 vCPUs (AMD EPYC).", "a search for a step's saddles with the learned potential PET-MAD (106 atoms): 2,420 s on 16 vCPUs (AMD EPYC).", "rev-vdW-DF2 search for a saddle and its ends in our DFT code, with the learned potential PET-MAD choosing the steps (106 atoms): 1,344 s on 16 vCPUs (AMD EPYC).", "rev-vdW-DF2 relaxation of a slab in our DFT code (96 atoms): 26 s on 16 vCPUs (AMD EPYC).", "rev-vdW-DF2 single point on a slab in our DFT code, with a search for lower electronic states, 3 runs (96 to 106 atoms): 18 to 655 s each on 16 vCPUs (AMD EPYC).", "r²SCAN+rVV10 single point on a slab in our DFT code, with a search for lower electronic states, 2 runs (96 to 106 atoms): 173 to 261 s each on 16 vCPUs (AMD EPYC).", "optB88-vdW single point on a slab in our DFT code, with a search for lower electronic states, 2 runs (96 to 106 atoms): 42 to 111 s each on 16 vCPUs (AMD EPYC).", "RPBE single point on a slab in our DFT code, with a search for lower electronic states, 2 runs (96 to 106 atoms): 36 to 77 s each on 16 vCPUs (AMD EPYC).", "searches for saddles and their ends with a learned potential, and not DFT (106 atoms): 30 s on one shared H100.", "rev-vdW-DF2 force constants of an adsorbate by finite differences in our DFT code, 2 runs (106 atoms): 633 to 878 s each on 16 vCPUs (AMD EPYC)."]}